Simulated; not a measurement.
{"title": "On α-AlF₃(01-12) at its sixfold site, BCl₃ hands one Cl to one Al atom that has 2 already, and leaves with one of the surface's halogen atoms", "sort": "barrier of a ligand exchange", "process": "A model of a step in thermal atomic layer etching. Materials and reagents are varied systematically, so this pair needn't be a known or workable etch.", "equation": "F* + BCl₃ → Cl* + BFCl₂", "notation": "A star marks what is bound to the surface. Each gas is the one written molecule, though some would condense or form dimers, as those of Al and Ga do strongly.", "surface": "α-AlF₃(01-12) at its sixfold site. The reacting atom is one of the top Al atoms, chosen for its bonds to F. Before any exchange it has 6 F as neighbours, of which 1 F is terminal. Only paths that hand the ligand to that atom were searched. It already carries 2 Cl in place of as many of the surface's F, in the lowest form that a search with the potential and DFT's relaxations found. That state may be metastable, since the learned potential met a form 0.64 eV below its own lowest, in which a ligand was no longer bonded to the reacting atom, and which DFT didn't calculate.", "series": [{"series": "On fluorides and fluorinated surfaces, BCl₃ hands one Cl to a metal atom that has 2 already, and leaves with one of the surface's halogen atoms", "what_changes": "the surface", "here": "α-AlF₃(01-12) at its sixfold site"}, {"series": "On surfaces of AlF₃, BCl₃ hands one Cl to a metal atom that has 2 already, and leaves with one of the surface's halogen atoms", "what_changes": "the face or the site", "here": "α-AlF₃(01-12) at its sixfold site"}, {"series": "On α-AlF₃(01-12) at its sixfold site, a reagent hands one Cl to one Al atom that has 2 already, and leaves with one of the surface's halogen atoms", "what_changes": "the reagent", "here": "BCl₃"}, {"series": "On α-AlF₃(01-12) at its sixfold site, BCl₃ hands one Cl after another to one Al atom", "what_changes": "the number that the atom has already", "here": 2}], "method": {"slab": "The slab was cut from the crystal, at r²SCAN+rVV10's lattice, as a stoichiometric and nonpolar one whose ending the learned potential PET-MAD chose. Both its sides were relaxed in r²SCAN+rVV10 before its lowest atoms were held. For this record DFT relaxed all but the 56 held atoms of the slab's 192 (Al₄₈Cl₂F₁₄₂), in a periodic cell of 13.87 by 13.87 Å at 88° (1.92 nm²) that is 27.5 Å high.", "dft": "Plane-wave PAW DFT, with a cutoff of 570 eV (around which the plane waves fade out), the Γ point alone, Gaussian smearing of 0.02 eV and a dipole correction. Each gas is one molecule in a box, at the same cutoff. Structures were converged on r²SCAN+rVV10's own forces, to 0.03 eV/Å unless a doubt says otherwise, by our optimiser, in which a learned potential only chooses the next point. Each energy is then a single point with a search for lower electronic states, magnetic ones included. The values in HSE06-D3(BJ), rev-vdW-DF2, RPBE and ωB97M-V are such single points on r²SCAN+rVV10's structures, and not those methods' own minima or saddles. RPBE has no dispersion term, so can put a state that dispersion binds, as it does a large adsorbed molecule, far too high.", "search": "Paths were searched with the potential PET-MAD (PET-MAD-S 1.6, learned from r²SCAN without spin), with D3(BJ) added. From 48 choices of reacting atoms it relaxed 201 poses with the bonds half made, tried to climb from 34 of them to saddles, and drove the bonds from 20 other starts, and found 13 paths, repeats included. The choices were of these sorts: B goes to a bridging F of the same Al atom; B goes to a bridging F that isn't bonded to that Al atom; B goes to a terminal F that isn't bonded to that Al atom. 3 of the lowest paths were then tried in DFT. The record gives one that runs downhill from the gas if there is one, and otherwise the lowest, preferring those without side reactions. Each saddle has a negative curvature in DFT, and was followed down on both sides. A lower path, or another reaction altogether, may exist. Any barrier between the gas and the path's start wasn't searched for in DFT. Where a path's products lie above its saddle, it was ranked mostly by their energy in the potential. The potential also searched for deeper bound states, from about 30 starts in which the ligand had already passed. By the potential, none was deep enough for its rise to the products to exceed the path's largest.", "zero_point_terms": "They are harmonic, from the vibrations of 12 atoms at and around the reacting bonds, with all the others held.", "warnings": "The optimiser's points go through the program's interface for dynamics, which can warn of a trajectory's energy whenever the search jumps to an unrelated structure. A real change of electronic state at a given structure shows against its single point, and is then listed as a doubt."}, "known_errors": ["This sort missed our check against the temperatures at which chlorosilanes begin to exchange Cl for F on fluoride powders, which tests only an order. Over 14 cases, the path's highest point over the free reagent in r²SCAN+rVV10 put 16 of 22 like pairs (73%) in the measured order, where the mark was 75% and chance gives 50%. No other reagent or sort of surface was tested. Si(CH₃)₄, which doesn't react, lay above SiCl₄ on 5 of the 5 fluorides that have both values, where the mark was 5 of 6. No single step's measured barrier was found.", "A search with twice the effort and another seed led DFT to a highest saddle or a product over 0.1 eV lower in 8 of 28 repeated cases (by up to 1.19 eV), and to another sort of outcome in 3. On bare oxides alone, it found a lower one in 4 of 7. A finer k-mesh changed 14 cases' energies by 0.003 eV on average (0.4% of their mean size), and by at most 0.01.", "Molecules and crystals passed our check of the changes between like cases, against measured or tabulated enthalpies, which include the vibrations that these energies lack. r²SCAN+rVV10's mean errors, with their shares of the enthalpies' mean size, were 0.17 eV (5%) for 19 sublimations of halides, 0.10 eV (9%) for 13 gaseous dimers and adducts, 0.31 eV (33%) for 9 gas reactions that each exchange two to four F for Cl (half of it from InF₃ alone) and 0.33 eV (35%) for 4 reactions that form gaseous acetylacetonates. In the first two groups its values mostly lie above the enthalpies. On r²SCAN+rVV10's structures the four shares were 4, 8, 50 and 52% in HSE06-D3(BJ); 11, 10, 39 and 46% in rev-vdW-DF2; 43, 42, 41 and 53% in RPBE; 4, 5, 35 and 24% in ωB97M-V.", "Energies are electronic ones, extrapolated to no smearing, with no zero-point, thermal or entropy terms and no spin–orbit coupling. They hold for this slab and coverage, and the slab's size wasn't varied for this case."], "doubts": ["Some of these results are doubtful; see the notes after them."], "reacting_bonds": {"site_and_mechanism": "B goes to a bridging F of the same Al atom", "bonds_to_form": ["Cl196–Al18", "B193–F105"], "bonds_to_break": ["B193–Cl196"], "bonds_free_to_break_or_stay": ["F105–Al18"]}, "outcome": "Two saddles were found on the path. The step's largest rise is from the adsorbed complex to the products apart.", "values": [{"quantity": "barrier", "definition": "The energy of saddle 2 less that of the adsorbed complex. It's the path's largest rise from a minimum to a later saddle. The path itself starts 0.57 eV above the latter, and no barrier between those two was calculated. Each method takes its own largest such value, among the sound states that it calculated, so in RPBE it's from the adsorbed complex to saddle 1.", "eV": {"r²SCAN+rVV10": 2.83, "HSE06-D3(BJ)": 2.71, "rev-vdW-DF2": 2.56, "RPBE": 2.36, "ωB97M-V": 2.78}, "agreement": "The slab's 4 methods with dispersion span 0.27 eV, or 10% of r²SCAN+rVV10's value.", "zero_point_term_to_add_eV": {"r²SCAN+rVV10": -0.01}}, {"quantity": "saddle's energy from the gas", "definition": "The energy of saddle 2 less that of the reactants apart. It's negative where the saddle lies below the gas's level. Each method takes its own largest such value, among the sound states that it calculated, so in RPBE it's from the reactants apart to saddle 1.", "eV": {"r²SCAN+rVV10": 1.72, "HSE06-D3(BJ)": 1.68, "rev-vdW-DF2": 1.72, "RPBE": 2.53, "ωB97M-V": 1.67}, "agreement": "The slab's 4 methods with dispersion agree on the sign, and span 0.05 eV, or 3% of r²SCAN+rVV10's value. RPBE, without dispersion, has the same sign as r²SCAN+rVV10.", "zero_point_term_to_add_eV": {"r²SCAN+rVV10": 0.01}}, {"quantity": "reverse barrier", "definition": "The energy of saddle 2 less that of the path's end. It's the largest such rise on the way back from the path's end. Each method takes its own largest such value, among the sound states that it calculated, so in RPBE it's from the path's end to saddle 1.", "eV": {"r²SCAN+rVV10": 0.12, "HSE06-D3(BJ)": 0.14, "rev-vdW-DF2": 0.14, "RPBE": 0.5, "ωB97M-V": 0.15}, "agreement": "The slab's 4 methods with dispersion span 0.03 eV, or 25% of r²SCAN+rVV10's value.", "zero_point_term_to_add_eV": {"r²SCAN+rVV10": -0.01}}, {"quantity": "largest rise", "definition": "Each method's own largest rise from one state to a later one, between the reactants and the products, among the states that it calculated. In r²SCAN+rVV10 it's from the adsorbed complex to the products apart.", "eV": {"r²SCAN+rVV10": 3.37, "HSE06-D3(BJ)": 3.04, "rev-vdW-DF2": 2.79, "RPBE": 2.53, "ωB97M-V": 3.27}, "agreement": "The slab's 4 methods with dispersion span 0.58 eV, or 17% of r²SCAN+rVV10's value.", "zero_point_term_to_add_eV": {"r²SCAN+rVV10": -0.03}}, {"quantity": "adsorption energy", "definition": "The energy of the adsorbed complex less that of the reactants apart. It's negative where the gas binds. That state is a chemically bound adduct, with B193–F177 formed. Only places near the reacting sites were searched.", "eV": {"r²SCAN+rVV10": -1.1, "HSE06-D3(BJ)": -1.03, "rev-vdW-DF2": -0.84, "RPBE": 0.17, "ωB97M-V": -1.11}, "agreement": "The slab's 4 methods with dispersion agree on the sign, and span 0.27 eV, or 25% of r²SCAN+rVV10's value. RPBE, without dispersion, has the opposite sign to r²SCAN+rVV10.", "zero_point_term_to_add_eV": {"r²SCAN+rVV10": 0.02}}, {"quantity": "reaction energy", "definition": "The energy of the products apart less that of the reactants apart. It's negative where the step releases energy. The surface after was relaxed from this path's end, and may not be in its lowest form.", "eV": {"r²SCAN+rVV10": 2.27, "HSE06-D3(BJ)": 2.01, "rev-vdW-DF2": 1.95, "RPBE": 1.41, "ωB97M-V": 2.16}, "agreement": "The slab's 4 methods with dispersion agree on the sign, and span 0.32 eV, or 14% of r²SCAN+rVV10's value. RPBE, without dispersion, has the same sign as r²SCAN+rVV10.", "zero_point_term_to_add_eV": {"r²SCAN+rVV10": -0.01}}, {"quantity": "reaction energy before anything leaves", "definition": "The energy of the path's end less that of the reactants apart.", "eV": {"r²SCAN+rVV10": 1.61, "HSE06-D3(BJ)": 1.53, "rev-vdW-DF2": 1.58, "RPBE": 2.03, "ωB97M-V": 1.53}, "agreement": "The slab's 4 methods with dispersion agree on the sign, and span 0.08 eV, or 5% of r²SCAN+rVV10's value. RPBE, without dispersion, has the same sign as r²SCAN+rVV10.", "zero_point_term_to_add_eV": {"r²SCAN+rVV10": 0.02}}, {"quantity": "desorption energy of what leaves", "definition": "The energy of the products apart less that of the path's end. It includes the surface's relaxation afterwards, and no barrier to it was searched for.", "eV": {"r²SCAN+rVV10": 0.66, "HSE06-D3(BJ)": 0.48, "rev-vdW-DF2": 0.37, "RPBE": -0.62, "ωB97M-V": 0.63}, "agreement": "The slab's 4 methods with dispersion agree on the sign, and span 0.29 eV, or 44% of r²SCAN+rVV10's value. RPBE, without dispersion, has the opposite sign to r²SCAN+rVV10.", "zero_point_term_to_add_eV": {"r²SCAN+rVV10": -0.02}}, {"quantity": "reaction energy once the surface has settled", "definition": "The same equation's energy, with the surface after in the lowest form that a separate search found for the ligand on that atom. It was relaxed by DFT, at a cutoff of 570 eV throughout, and no path to it was calculated. This record's doubts don't cover that form. In that form, 1 Cl lies under the surface, and no way there was calculated. So that state's energy isn't that of binding on top.", "eV": {"r²SCAN+rVV10": 0.73, "rev-vdW-DF2": 0.61, "RPBE": 0.51, "HSE06-D3(BJ)": 0.52, "ωB97M-V": 0.62}, "agreement": "The slab's 4 methods with dispersion agree on the sign, and span 0.21 eV, or 29% of r²SCAN+rVV10's value. RPBE, without dispersion, has the same sign as r²SCAN+rVV10."}], "rate_constants": {"about": "log₁₀ of rates in s⁻¹ over one saddle at one site, by harmonic transition-state theory. Each takes its method's energies, and r²SCAN+rVV10's quantum vibrations of the atoms that the zero-point terms cover, with those under 50 cm⁻¹ raised to that. The spread is that of the methods with dispersion. It isn't the whole error, since tunnelling, other paths, anharmonic motion and the other atoms' entropy are left out. None is given where a barrier is too low for the theory, or from a molecule that the method binds by under 3kT. They haven't been checked against measurements, and aren't rates of growth or etching.", "tables": [{"of": "From the gas over saddle 2. It's for a free site and an ideal gas at 1 Torr, and holds while adsorbed molecules mostly desorb again. None is given where they would mostly fill the site. The products lie above this saddle, so the whole step can be far slower. In RPBE another of the path's rises is larger, so there the step can be slower than this.", "rates": [{"celsius": 150, "log10_per_second": {"r²SCAN+rVV10": null, "HSE06-D3(BJ)": -19.5, "rev-vdW-DF2": -20.1, "RPBE": -27.7, "ωB97M-V": null}}, {"celsius": 250, "log10_per_second": {"r²SCAN+rVV10": -16.0, "HSE06-D3(BJ)": -15.5, "rev-vdW-DF2": -16.0, "RPBE": -22.1, "ωB97M-V": -15.5}, "spread_in_decades": 0.5}, {"celsius": 350, "log10_per_second": {"r²SCAN+rVV10": -13.1, "HSE06-D3(BJ)": -12.8, "rev-vdW-DF2": -13.2, "RPBE": -18.3, "ωB97M-V": -12.7}, "spread_in_decades": 0.5}]}, {"of": "From the adsorbed complex over saddle 2. The molecule can desorb instead, so this doesn't rank gases by how readily they react. The products lie above this saddle, so the whole step can be far slower.", "rates": [{"celsius": 150, "log10_per_second": {"r²SCAN+rVV10": -20.2, "HSE06-D3(BJ)": -18.8, "rev-vdW-DF2": -17.0, "RPBE": null, "ωB97M-V": -19.7}, "spread_in_decades": 3.2}, {"celsius": 250, "log10_per_second": {"r²SCAN+rVV10": -13.8, "HSE06-D3(BJ)": -12.6, "rev-vdW-DF2": -11.2, "RPBE": null, "ωB97M-V": -13.3}, "spread_in_decades": 2.6}, {"celsius": 350, "log10_per_second": {"r²SCAN+rVV10": -9.4, "HSE06-D3(BJ)": -8.4, "rev-vdW-DF2": -7.2, "RPBE": null, "ωB97M-V": -9.0}, "spread_in_decades": 2.2}]}, {"of": "Backwards from the path's end over saddle 2. The molecule can desorb instead, so this doesn't rank gases by how readily they react.", "rates": [{"celsius": 150, "log10_per_second": {"r²SCAN+rVV10": 10.5, "HSE06-D3(BJ)": 10.1, "rev-vdW-DF2": 10.2, "RPBE": null, "ωB97M-V": 10.1}, "spread_in_decades": 0.4}, {"celsius": 250, "log10_per_second": {"r²SCAN+rVV10": 10.7, "HSE06-D3(BJ)": 10.4, "rev-vdW-DF2": 10.5, "RPBE": null, "ωB97M-V": 10.4}, "spread_in_decades": 0.3}, {"celsius": 350, "log10_per_second": {"r²SCAN+rVV10": 10.9, "HSE06-D3(BJ)": 10.6, "rev-vdW-DF2": 10.7, "RPBE": null, "ωB97M-V": 10.6}, "spread_in_decades": 0.3}]}]}, "states": {"about": "All of these are r²SCAN+rVV10's, unless a key names another method. An atom's number is its place in the cell, and a bonded neighbour is any atom within about 1.3 times the sum of the covalent radii, which at a saddle can be a mere contact. Energies count from the surface before the step, with any arriving gas far away. An imaginary wavenumber is from DFT's curvature along a direction that the optimiser's model gave, so its size is a lower limit. Stiff vibrations are the harmonic ones above 1300 cm⁻¹, of the atoms around the reacting bonds alone. A slab's gap and edges are those of the whole thin slab at its k-points, surface states and underside included, so they aren't the material's own. Where a molecule has no bound empty level, its LUMO is a state of its box. The dipole is the whole cell's, and is positive where its positive end is on top.", "in_order": [{"state": "the surface before the step", "is": "a minimum", "lengths_Å": {"F105–Al18": 1.84}, "bonded_neighbours_Å": {"Al18": "F104 1.78, F65 1.80, F105 1.84, F61 1.87, Cl192 2.30, Cl191 2.34", "F105": "Al17 1.79, Al18 1.84"}, "bader_charges_e": {"Al18": 2.61, "F105": -0.9}, "gap_eV": {"r²SCAN+rVV10": 6.25, "HSE06-D3(BJ)": 7.2}, "band_edges_from_the_vacuum_eV": {"r²SCAN+rVV10": {"highest_filled": -9.47, "lowest_empty": -3.22}, "HSE06-D3(BJ)": {"highest_filled": -10.18, "lowest_empty": -2.98}}, "dipole_e_Å": 0.25}, {"state": "the arriving gas", "is": "a molecule of BCl₃", "lengths_Å": {"B193–Cl196": 1.74}, "bonded_neighbours_Å": {"B193": "Cl194 1.74, Cl195 1.74, Cl196 1.74", "Cl196": "B193 1.74"}, "bader_charges_e": {"B193": 2.12, "Cl196": -0.71}, "homo_lumo_gap_eV": {"r²SCAN+rVV10": 5.6, "HSE06-D3(BJ)": 6.52}}, {"state": "the adsorbed complex", "is": "a minimum off the path, the lowest that was found with the gas whole, which may lie at another site", "energy_eV": -1.1, "lengths_Å": {"B193–Cl196": 1.78, "B193–F177": 1.51, "Cl195–Al17": 2.36}, "bonded_neighbours_Å": {"Al17": "F106 1.77, F151 1.77, F107 1.81, F105 1.82, F137 1.83, Cl195 2.36", "F177": "B193 1.51, Al30 1.81", "B193": "F177 1.51, Cl194 1.77, Cl196 1.78, Cl195 1.98", "Cl195": "B193 1.98, Al17 2.36", "Cl196": "B193 1.78"}, "bader_charges_e": {"Al17": 2.64, "F177": -0.89, "B193": 2.17, "Cl195": -0.71, "Cl196": -0.71, "sum over the atoms from the gas": 0.05}, "gap_eV": {"r²SCAN+rVV10": 5.35, "HSE06-D3(BJ)": 6.26}, "dipole_e_Å": 0.31, "other_bonds_since_the_reactants": "Al17–Cl195 and F177–B193 formed"}, {"state": "the path's start", "is": "a minimum", "energy_eV": -0.54, "lengths_Å": {"Cl196–Al18": 4.82, "B193–F105": 3.92, "B193–Cl196": 1.73, "F105–Al18": 1.81}, "other_bonds_since_the_reactants": "Al17–Cl194 formed"}, {"state": "saddle 1", "is": "a saddle", "energy_eV": 1.66, "lengths_Å": {"Cl196–Al18": 3.21, "B193–F105": 1.67, "B193–Cl196": 1.79, "F105–Al18": 1.79}, "angles_deg": {"B193–Cl196–Al18": 69, "F105–Al18–Cl196": 59, "Cl196–B193–F105": 105, "Al18–F105–B193": 125}, "imaginary_wavenumber_per_cm": 56, "bonded_neighbours_Å": {"Al18": "F104 1.76, F65 1.77, F105 1.79, Cl192 2.22, Cl191 2.36", "F105": "B193 1.67, Al18 1.79", "B193": "F105 1.67, Cl195 1.74, Cl196 1.79, Cl194 1.88", "Cl196": "B193 1.79"}, "bader_charges_e": {"Al18": 2.59, "F105": -0.89, "B193": 2.16, "Cl196": -0.71}, "gap_eV": {"r²SCAN+rVV10": 5.24, "HSE06-D3(BJ)": 6.16}, "dipole_e_Å": 0.69, "other_bonds_since_the_reactants": "Al17–Cl194 formed, and Al17–F105 and Al18–F61 parted"}, {"state": "intermediate 1", "is": "a minimum", "energy_eV": 1.55, "lengths_Å": {"Cl196–Al18": 2.41, "B193–F105": 1.47, "B193–Cl196": 1.94, "F105–Al18": 1.88}, "other_bonds_since_the_reactants": "Al17–Cl194 formed, and Al17–F105 and Al18–F61 parted"}, {"state": "saddle 2", "is": "a saddle", "energy_eV": 1.72, "lengths_Å": {"Cl196–Al18": 2.19, "B193–F105": 1.38, "B193–Cl196": 2.53, "F105–Al18": 2.04}, "angles_deg": {"B193–Cl196–Al18": 77, "F105–Al18–Cl196": 81, "Cl196–B193–F105": 83, "Al18–F105–B193": 119}, "imaginary_wavenumber_per_cm": 138, "bonded_neighbours_Å": {"Al18": "F65 1.80, F104 1.82, F105 2.04, Cl196 2.19, Cl192 2.27, Cl191 2.44", "F105": "B193 1.38, Al18 2.04", "B193": "F105 1.38, Cl195 1.71, Cl194 1.79", "Cl196": "Al18 2.19"}, "bader_charges_e": {"Al18": 2.58, "F105": -0.91, "B193": 2.21, "Cl196": -0.73}, "gap_eV": {"r²SCAN+rVV10": 5.32, "HSE06-D3(BJ)": 6.24}, "dipole_e_Å": 0.84, "other_bonds_since_the_reactants": "Al17–Cl194 formed, and Al17–F105 and Al18–F61 parted"}, {"state": "the path's end", "is": "a minimum", "energy_eV": 1.61, "lengths_Å": {"Cl196–Al18": 2.12, "B193–F105": 1.34, "B193–Cl196": 3.32, "F105–Al18": 2.25}, "bonded_neighbours_Å": {"Al18": "F65 1.79, F104 1.82, F105 2.25, Cl196 2.12, Cl192 2.29, Cl191 2.54", "F105": "B193 1.34, Al18 2.25", "B193": "F105 1.34, Cl195 1.70, Cl194 1.76", "Cl196": "Al18 2.12"}, "bader_charges_e": {"Al18": 2.56, "F105": -0.89, "B193": 2.27, "Cl196": -0.8}, "gap_eV": {"r²SCAN+rVV10": 4.93, "HSE06-D3(BJ)": 5.87}, "dipole_e_Å": 0.81, "other_bonds_since_the_reactants": "Al17–Cl194 formed, and Al17–F105 and Al18–F61 parted"}, {"state": "the surface after the step", "is": "a minimum", "lengths_Å": {"Cl196–Al18": 2.1}, "bonded_neighbours_Å": {"Al18": "F65 1.78, F104 1.81, Cl196 2.10, Cl192 2.29, Cl191 2.48", "Cl196": "Al18 2.10"}, "bader_charges_e": {"Al18": 2.54, "Cl196": -0.79}, "gap_eV": {"r²SCAN+rVV10": 4.86, "HSE06-D3(BJ)": 5.79}, "band_edges_from_the_vacuum_eV": {"r²SCAN+rVV10": {"highest_filled": -8.43, "lowest_empty": -3.57}, "HSE06-D3(BJ)": {"highest_filled": -9.1, "lowest_empty": -3.32}}, "dipole_e_Å": 0.26, "other_bonds_since_the_reactants": "Al18–F61 parted"}, {"state": "the leaving gas", "is": "a molecule of BCl₂F", "lengths_Å": {"B193–F105": 1.31}, "stiff_vibrations_per_cm": [1323], "bonded_neighbours_Å": {"F105": "B193 1.31", "B193": "F105 1.31, Cl194 1.74, Cl195 1.74"}, "bader_charges_e": {"F105": -0.84, "B193": 2.27}, "homo_lumo_gap_eV": {"r²SCAN+rVV10": 6.59, "HSE06-D3(BJ)": 7.53}}]}, "structures": {"about": "Positions in Å of the reacting groups and the atoms that hold them, with the vacuum along +z. The minima and saddles are r²SCAN+rVV10's. The slab is periodic in its plane, so two bonded atoms may be printed a cell apart.", "the path's start": "Al17 7.36 0.42 14.68; Al18 10.93 0.62 14.80; F61 11.01 -0.12 13.09; F65 12.66 0.17 15.02; F104 11.24 2.12 13.90; F105 9.13 0.72 14.59; Cl191 10.56 -1.38 15.98; Cl192 11.08 2.13 16.54; B193 8.42 1.01 18.44; Cl194 7.66 -0.12 17.27; Cl195 7.83 2.61 18.58; Cl196 9.66 0.35 19.44", "saddle 1": "Al17 7.09 0.35 14.83; Al18 11.14 0.93 15.70; F61 11.11 -0.15 12.97; F65 12.75 0.27 15.40; F104 11.02 1.99 14.29; F105 9.43 1.17 16.15; Cl191 10.51 -1.33 15.91; Cl192 11.68 2.79 16.81; B193 8.81 1.07 17.70; Cl194 7.37 -0.03 17.20; Cl195 8.36 2.66 18.24; Cl196 10.07 0.22 18.65", "saddle 2": "Al17 7.08 0.28 14.70; Al18 11.30 1.09 16.22; F61 11.27 -0.14 12.86; F65 12.84 0.33 15.68; F104 11.10 1.95 14.64; F105 9.37 1.64 16.57; Cl191 10.19 -0.91 15.36; Cl192 11.71 3.21 16.93; B193 8.74 1.19 17.71; Cl194 7.59 -0.12 17.31; Cl195 8.54 2.19 19.08; Cl196 11.02 0.20 18.20", "the path's end": "Al17 7.07 0.28 14.64; Al18 11.46 1.10 16.34; F61 11.20 -0.13 12.91; F65 12.88 0.29 15.61; F104 11.10 1.91 14.75; F105 9.32 1.62 16.80; Cl191 10.23 -0.99 15.60; Cl192 11.69 3.29 16.96; B193 8.43 1.32 17.77; Cl194 7.33 0.02 17.33; Cl195 8.42 2.11 19.27; Cl196 11.55 0.29 18.29"}, "notes_on_the_results": {"doubts": ["The path's start lies 0.57 eV above the adsorbed complex. No path up to it was converged, so a higher saddle may lie there.", "In the adsorbed complex, from which the barrier counts, the gas is bonded to Al17 and F177 and not to the reacting site. In r²SCAN+rVV10 0.57 eV of that value is its move from there to the path's start.", "This path leaves the surface 1.54 eV above its lowest form, so its reaction energy, and any rise to its products, overstate what the exchange has to cost."]}, "run_times": ["search for low forms with the learned potential PET-MAD and D3(BJ), 3 runs (192 atoms): 1,493 to 2,279 s each on 16 vCPUs (AMD EPYC, Intel Xeon).", "r²SCAN+rVV10 relaxation, with the learned potential PET-MAD choosing the steps, 9 runs (192 to 196 atoms): 77 to 290 s each on 16 vCPUs (AMD EPYC, Intel Xeon).", "r²SCAN+rVV10 single point, with a search for lower electronic states, 14 runs (192 to 196 atoms): 85 to 255 s each on 16 vCPUs (AMD EPYC, Intel Xeon).", "search for a molecule's low forms with the learned potential OrbMol-v2, 2 runs (4 atoms): 10 to 11 s each on 8 vCPUs (AMD EPYC).", "search for the step's paths with the learned potential PET-MAD and D3(BJ) (196 atoms): 6,961 s on 16 vCPUs (Intel Xeon).", "r²SCAN+rVV10 relaxation of a molecule in the DFT code, with the learned potential PET-MAD choosing the steps, 3 runs (4 atoms): 17 to 69 s each on 8 vCPUs (AMD EPYC, Intel Xeon).", "r²SCAN+rVV10 single point of a molecule in the DFT code, with a search for lower electronic states, 5 runs (4 atoms): 17 to 71 s each on 8 vCPUs (AMD EPYC, Intel Xeon).", "r²SCAN+rVV10 search for saddles and their ends in the DFT code, with the learned potential PET-MAD choosing the steps (196 atoms): 1,682 s on 16 vCPUs (AMD EPYC).", "rev-vdW-DF2 single point of a molecule in the DFT code, with a search for lower electronic states, 4 runs (4 atoms): 12 to 36 s each on 8 vCPUs (AMD EPYC).", "RPBE single point of a molecule in the DFT code, with a search for lower electronic states, 4 runs (4 atoms): 7 to 18 s each on 8 vCPUs (AMD EPYC).", "HSE06-D3(BJ) single point of a molecule in the DFT code, with a search for lower electronic states, 4 runs (4 atoms): 13 to 36 s each on 8 vCPUs (AMD EPYC).", "ωB97M-V single point of a molecule in the DFT code, with a search for lower electronic states, 4 runs (4 atoms): 33 to 93 s each on 8 vCPUs (AMD EPYC).", "rev-vdW-DF2 single point, with a search for lower electronic states, 4 runs (192 atoms): 57 to 126 s each on 16 vCPUs (AMD EPYC, Intel Xeon).", "RPBE single point, with a search for lower electronic states, 4 runs (192 atoms): 40 to 176 s each on 16 vCPUs (AMD EPYC, Intel Xeon).", "HSE06-D3(BJ) single point, with a search for lower electronic states (192 atoms): 623 s on 16 vCPUs (Intel Xeon 6975P-C).", "ωB97M-V single point, with a search for lower electronic states (192 atoms): 3,460 s on 16 vCPUs (Intel Xeon).", "rev-vdW-DF2 single points on 5 structures in the DFT code, with a search for lower electronic states (196 atoms): 489 s on 16 vCPUs (AMD EPYC).", "RPBE single points on 5 structures in the DFT code, with a search for lower electronic states (196 atoms): 396 s on 16 vCPUs (AMD EPYC).", "HSE06-D3(BJ) single points on 5 structures in the DFT code, with a search for lower electronic states (196 atoms): 3,559 s on 16 vCPUs (Intel Xeon).", "ωB97M-V single points on 5 structures in the DFT code, with a search for lower electronic states (196 atoms): 10,295 s on 16 vCPUs (Intel Xeon).", "r²SCAN+rVV10 force constants by finite differences in the DFT code, 6 runs (192 to 196 atoms): 702 to 2,703 s each on 16 vCPUs (AMD EPYC, Intel Xeon).", "r²SCAN+rVV10 force constants by finite differences in the DFT code, 2 runs (4 atoms): 57 to 60 s each on 8 vCPUs (AMD EPYC).", "search for bound states with the learned potential PET-MAD and D3(BJ) (196 atoms): 587 s on 16 vCPUs (AMD EPYC).", "HSE06-D3(BJ) single point, with a search for lower electronic states, 3 runs (192 atoms): 16 to 19 s each on one H200.", "ωB97M-V single point, with a search for lower electronic states, 3 runs (192 atoms): 45 to 48 s each on one H200.", "r²SCAN+rVV10 relaxation of a molecule in the DFT code, with the learned potential OrbMol-v2 choosing the steps, 2 runs (4 atoms): 14 to 22 s each on 16 vCPUs (AMD EPYC)."]}